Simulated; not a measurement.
{"formula": "SrMoO4", "space_group": "I4_1/a", "property": "sound speeds, the Debye temperature, and rough estimates of the thermal conductivity", "method": {"name": "Christoffel's equation for sound, starting from the crystal as relaxed in rev-vdW-DF2", "program": "VASP 6.6.1", "run_in": "rev-vdW-DF2", "by_quantity": ["Debye temperature, longitudinal speed of sound, transverse speed of sound: rev-vdW-DF2, from the elastic constants"], "in_general": "The elastic constants, from strained cells in the ground state's own method, give the speeds and the Debye temperature. Cahill's model gives the conductivity of a glass, and Slack's formula a rough one for the crystal, with no scattering calculated and the anharmonicity guessed from Poisson's ratio. In our test on 51 measured crystals, with r²SCAN's elastic constants, Slack's was typically off by a factor of 2.6, either way. The ground state's own program gives the stresses. Our own scripts fit the elastic constants to them, and apply the published formulas."}, "values": {"longitudinal_sound_speed_of_a_polycrystal_in_km/s": 5.0, "shear_sound_speed_of_a_polycrystal_in_km/s": 2.72, "Debye_mean_of_the_sound_speeds_in_km/s": 3.02, "highest_sound_speed_in_any_direction_in_km/s": 5.51, "lowest_sound_speed_in_any_direction_in_km/s": 2.2, "acoustic_impedance_of_a_polycrystal_in_MRayl": 23.4, "Debye_temperature_from_the_elastic_constants_in_K": 368, "least_lattice_thermal_conductivity_at_300_K_by_Cahill's_model_in_W/(m_K)": 0.88, "lattice_thermal_conductivity_at_300_K_by_Slack's_formula_in_W/(m_K)": 3.4}, "structure": {"origin_choice": 2, "cell": {"a": 5.412, "c": 12.014}, "sites": [["Sr", "4a", 0, 0.25, 0.125], ["Mo", "4b", 0, 0.25, 0.625], ["O", "16f", 0.1385, 0.0122, 0.7068]], "relaxed_in": "rev-vdW-DF2", "starting_structure": "a measured one from the Crystallography Open Database"}, "notes_on_the_results": {"notes": ["Sound, from the elastic constants by VASP's rev-vdW-DF2: in a polycrystal 5.00 km/s lengthwise and 2.72 in shear, from a bulk modulus of 70.8 GPa, a shear modulus of 34.7 GPa and a density of 4.67 g/cm³. Its acoustic impedance is 23.4 MRayl.", "The three waves' speeds in km/s are 5.10, 3.02 and 2.74 along a; 4.72, 2.74 and 2.74 along c. Over all directions they range from 2.20 to 5.51.", "Debye temperature: 368 K, from a mean speed of 3.02 km/s, which is over the single crystal's directions and weights the slowest waves most.", "Cahill's model gives 0.88 W/(m K) at 300 K for the conductivity that its lattice would have as a glass, which is roughly the least that it could have.", "Slack's formula gives 3.4 W/(m K) at 300 K, for 12 atoms in the primitive cell and a Grüneisen parameter of 1.71, which is only guessed from Poisson's ratio, 0.29. No scattering of phonons was calculated."]}, "run_times": {"this_calculation": ["The learned potential PET-OMat, finite-difference Hessian to precondition DFT's relaxation, 5 runs (12 atoms): 10 to 14 s each on 4 vCPUs (AMD EPYC), summing to 55 s.", "VASP, rev-vdW-DF2 relaxation in a fixed cell for the elastic constants, 5 runs (12 atoms, 128 k-points): from 2.3 min (2 steps) to 6.3 min (4 steps) on 16 vCPUs (AMD EPYC), summing to 24 min.", "Together these used 6.4 vCPU-hours."]}}